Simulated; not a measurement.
{"formula": "KZnGaBr4", "space_group": "P2_1/m", "property": "effective masses", "method": {"name": "r²SCAN+rVV10 without spin–orbit coupling or phonons, as the bare bands' conductivity masses, averaged over each edge's carriers at 300 K", "program": "The DFT code and BoltzTraP2 26.3.1", "known_error": "In our tests against HSE06 with spin–orbit coupling, r²SCAN's mean masses were 8% off for the electrons of 12 semiconductors and 13% off for the holes of nine, which were mostly too light."}, "notes": ["A carrier's mass is the harmonic mean over directions.", "The distance to the next band is the least at one k-point, among the states within 0.1 eV of the edge.", "Coordinates of k are in the reciprocal axes of the conventional cell.", "The remaining notes are on the crystal's structure and ground state.", "The gap of a halide in r²SCAN+rVV10 is typically 25 to 35% too narrow, by our tests."], "values": {"electron_mass_mₑ": 0.79, "electron_masses_by_direction_mₑ": {"at 11° from [10−1]": 0.64, "along b": 0.7, "at 20° from the normal to the bc plane": 1.3}, "electron_density_of_states_mass_mₑ": 1.7, "effective_density_of_conduction_states_at_300_K_per_cm3": 5.3e+19, "conduction_bottom_at": "zone-boundary point k = (0, 0, 0.5)", "distance_to_the_next_conduction_band_eV": 0.17, "hole_mass_mₑ": 1.7, "hole_masses_by_direction_mₑ": {"along [101]": 1.5, "at 13° from [10−1]": 1.7, "along b": 1.8}, "hole_density_of_states_mass_mₑ": 2.4, "effective_density_of_valence_states_at_300_K_per_cm3": 9.2e+19, "valence_top_at": "near k = (0, 0.41, 0.5)", "distance_to_the_next_valence_band_eV": 0.0}, "structure": {"cell": {"a": 7.074, "b": 7.235, "c": 8.759, "beta": 108.39}, "sites": [["K", "2e", 0.2121, 0.25, 0.0445], ["Zn", "2e", 0.7764, 0.25, 0.212], ["Ga", "2e", 0.2525, 0.25, 0.552], ["Br", "2e", 0.5705, 0.25, 0.3809], ["Br", "2e", 0.6118, 0.25, 0.9281], ["Br", "4f", -0.0129, 0.4964, 0.7197]], "relaxed_in": "r²SCAN+rVV10", "starting_structure": "a calculated one from the Alexandria database"}, "ground_state": {"method": "r²SCAN+rVV10", "program": "dft", "energy_above_hull_meV_per_atom": 69, "magnetic_order": "none"}, "run_times": {"this_property": ["r²SCAN+rVV10 single point with band energies, 6 runs (14 atoms, 24 k-points): from 6 s (bands at 40 k-points) to 30 s (bands at 273 k-points) on 16 vCPUs, summing to 1.7 min.", "BoltzTraP2, band interpolation and Boltzmann transport (14 atoms, 5 bands, 557 irreducible k-points): 19 s on 4 vCPUs (AMD EPYC).", "Together these used 29 vCPU-minutes."]}}